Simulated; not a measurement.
{"formula": "Zr2Co3CuAl2", "space_group": "P3m1", "property": "plasma frequency and Fermi velocity", "method": {"name": "r²SCAN", "program": "The DFT code and BoltzTraP2 26.3.1", "known_error": "In our tests on 28 metals, its plasma frequencies missed the measured ones by 13% in the median and were mostly too high, most of all in the magnets Fe and FeSn, at 1.7 and 2.6 times the measured."}, "notes": ["BoltzTraP2 interpolated the bands from 796 irreducible k-points. The sums over the Fermi surface are at 300 K, without spin–orbit coupling, averaged over magnetic domains. The plasma frequency is Drude's, unscreened. All electrons are taken to have one mean free path λ, which isn't calculated. Correlations that make electrons heavier are left out.", "These are the figures of the magnetic order that is given, and can change much with that order.", "The remaining notes are on the crystal's structure and ground state.", "r²SCAN puts the magnetic metals Cr, Fe and Co too low in energy beside many of their compounds, so one that has been made can seem unstable, most of all where that element is among its competing phases.", "r²SCAN can give a metal moments that are too large, or that the real one lacks, and can choose the wrong order."], "caution": "The crystal's structure or ground state is in some doubt; see the notes after the results.", "values": {"plasma_frequency_eV": 2.22, "rms_fermi_velocity_1e5_m_per_s": 2.29, "resistivity_times_mean_free_path_1e-16_ohm_m2": 24.5, "lowest_plasma_frequency_eV": 1.65, "highest_plasma_frequency_eV": 2.45, "resistivity_times_mean_free_path_along_best_axis_1e-16_ohm_m2": 19.9, "resistivity_times_mean_free_path_along_worst_axis_1e-16_ohm_m2": 45.6}, "structure": {"cell": {"a": 4.166, "c": 7.932}, "sites": [["Zr", "1a", 0, 0, 0], ["Zr", "1b", "1/3", "2/3", 0.4834], ["Co", "1a", 0, 0, 0.341], ["Co", "1a", 0, 0, 0.6451], ["Co", "1b", "1/3", "2/3", 0.1486], ["Cu", "1b", "1/3", "2/3", 0.826], ["Al", "1c", "2/3", "1/3", 0.2358], ["Al", "1c", "2/3", "1/3", 0.7332]], "relaxed_in": "r²SCAN", "starting_structure": "a calculated one from the Open Quantum Materials Database"}, "ground_state": {"method": "r²SCAN", "program": "dft", "energy_above_hull_meV_per_atom": 114, "magnetic_order": "antiferromagnetic"}, "notes_on_the_results": {"notes": ["The plasma frequency is 2.45 eV in the ab plane and 1.65 along c, with a root mean square of 2.22. On their own k-mesh, these sums have 0.53 states per eV and atom at the Fermi level.", "The resistivity times λ is 19.9 × 10⁻¹⁶ Ω m² in the ab plane and 45.6 along c, with a harmonic mean of 24.5.", "The remaining notes are on the crystal's structure and ground state.", "In its magnetic order, a distortion strains the crystal by up to 0.2%, which is averaged out in the structure that is given."]}, "run_times": {"this_property": ["r²SCAN single point with band energies, 6 runs (16 atoms, 384 k-points, spin-polarised): from 84 s (bands at 112 k-points) to 4.6 min (bands at 262 k-points) on 16 vCPUs (Intel Xeon), summing to 19 min.", "BoltzTraP2, band interpolation and Boltzmann transport, 3 runs (16 atoms, 16 bands): from 5 s (112 irreducible k-points) to 7 s (796 irreducible k-points) on 4 vCPUs (Intel Xeon), summing to 17 s.", "Together these used 5.0 vCPU-hours."]}}